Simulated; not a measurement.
{"kind": "a ferroelectric domain wall's energy and its barrier to moving", "material": "SiC", "phase": "wurtzite (P6₃mc), whose non-polar parent has flat hexagonal layers. That phase is assumed, and needn't be the stable one, nor switch in practice", "condition": "a bulk crystal strained across its polar axis, by +2% in both directions, with c relaxed, as in a film", "wall": "180° wall on (10-10), the zigzag inversion boundary IDB*", "method": "Plane-wave PAW DFT at 0 K, with no applied field and no zero-point energy, in our DFT code, whose builds are named with the runs below. The main method is r²SCAN+rVV10, on whose forces the structures were relaxed. The periodic cell has 36 sites and two walls, and is 24 Å long. Its first two vectors are the single domain's, and its third was free, under that domain's own stress, so that the energies are enthalpies. The two domains were joined at a plane and relaxed, from 3 starts. The learned potential PET-MAD then relaxed 15 shaken or shifted copies of one wall, and found no other low form that passed our tests. The step is a climbing elastic band of 7 images, on which one wall moves by 2.71 Å to its next like place, everywhere at once. PET-MAD relaxed 4 starting paths, and DFT 1 of them, with steps that the potential proposed. All that was done again in r²SCAN and PBEsol, each from its own relaxed crystal. The values in LDA and HSE06 are single points on the main method's structures, stretched to each one's own lattice, which tend to agree better than separate relaxations would. Our DFT code's energies are on a 4×6×1 k-mesh through Γ, where the relaxations had it shifted, at a cutoff of 390 eV. Its search for lower electronic states was on for each of those points, which were closed shells, without spin. A real wall moves far more easily, by small nuclei and with the help of heat.", "numerical_checks": "In a few early wurtzites and PbTiO₃, VASP's wall energies and barriers on the same structures lay within 3% of these. In 19 walls a search three times as wide changed no energy by over 0.1%, and lowered no barrier by over 3.4 mJ/m² (7%). In short cells of 17 wurtzites and PbTiO₃ the RPA's wall energies lay 3 to 14% over r²SCAN's, and its barriers within 9%. In AgI, CuI and CuBr its energies were 25 to 290% higher, and its barriers up to 41%. In nine fluorites its energies lay within 3%, but for the Pbca wall's, which were about 10 mJ/m² (35 to 71%) lower, and its barriers were up to 54% higher. In longer cells GaN's values moved by under 1%, and the energy and barrier of PbTiO₃'s 90° wall by 1.5 and 11%.", "series": ["The 180° wall on (10-10), the zigzag inversion boundary IDB*, in bulk SiC that is strained across its polar axis, changing the biaxial strain"], "lab_check": "No measured barrier or binding energy was found, nor any directly measured wall energy, so those are unchecked. The main method met five of six marks on walls' structure and gap, which were set beforehand. At GaN's (10-10) wall one domain's Ga layers lie 7.5 pm along c from the other's N layers, against a measured 8 ± 1 (7% less), and the wall expands by 4.7 pm, against 0 ± 4, which is the miss (1.7% of the planes' spacing; Labat et al., doi:10.1021/acsnano.5b03857). That plane is lower than (11-20), as is seen. The gap there is unchanged within 0.4%, where luminescence suggests a fall of 0.55% (arXiv:1607.04036). That met its mark only barely, so small changes of a gap shouldn't be trusted. In GaN with 31% Sc, the steps between facing columns are 2% larger for the metals, and 15% smaller for N, than those imaged in a film that its authors modelled at that share (arXiv:2312.08645).", "wall_energy_mJ_per_m2": {"r²SCAN+rVV10": 435.2, "r²SCAN": 420.6, "PBEsol": 427.9, "LDA": 444.8, "HSE06": 436.4}, "barrier_to_one_step_mJ_per_m2": {"r²SCAN+rVV10": 916.6, "r²SCAN": 919.2, "PBEsol": 844.2, "LDA": 869.2, "HSE06": 934.8}, "agreement": "The methods agree on the sign of the wall's energy, and span 5% of the largest value. The methods agree on the sign of the barrier, and span 10% of the largest value.", "frame": "The wall lies in the xy plane, with the domain A above it and B below, and a step moves it upwards, so that B grows. From the non-polar parent, A's cations are shifted against its anions towards +x, and B's towards −x, and at a 90° wall both towards +z as well. A row is a line of atoms along x.", "in_r²SCAN+rVV10": {"single_domain": {"lattice_Å": {"a": 3.134, "c": 5.027}, "tensile_stress_GPa": {"a": 11.6, "c": 0.0}, "change_of_polarisation_as_the_wall_passes_by_Berry_phases_µC_per_cm2": 367.2}, "expansion_across_the_wall_pm": 3, "offset_of_A's_cation_lattice_from_B's_along_x_and_y_pm": [73, 0], "rows_across_the_wall": {"columns": "element, height above the wall (Å), shift along x (Å) from the middle of its three anions in the basal plane and the two along c", "rows": ["Si -4.5 -0.613", "Si -3.6 -0.618", "Si -1.8 -0.620", "Si -0.9 -0.515", "Si 0.9 0.515", "Si 1.8 0.620", "Si 3.6 0.618", "Si 4.5 0.613", "Si 6.3 0.614"]}, "bonds_and_charges": {"about": "An ion's neighbours are the counter-ions within 1.27 times the mean of its three shortest bonds.", "in_a_domain": {"Si": {"ions_by_number_of_neighbours": {"4": 2}, "shortest_mean_longest_bond_Å": [1.9, 1.908, 1.911], "least_and_most_Bader_charge": [2.86, 2.86]}, "C": {"least_and_most_Bader_charge": [-2.86, -2.86]}}, "within_2.9_Å_of_the_wall": {"Si": {"ions_by_number_of_neighbours": {"4": 4}, "shortest_mean_longest_bond_Å": [1.887, 1.901, 1.917], "least_and_most_Bader_charge": [2.86, 2.88]}, "C": {"least_and_most_Bader_charge": [-2.88, -2.87]}}, "the_same_at_the_top_of_the_step": {"Si": {"ions_by_number_of_neighbours": {"3": 1, "4": 4}, "shortest_mean_longest_bond_Å": [1.856, 1.891, 1.936], "least_and_most_Bader_charge": [2.72, 2.9]}, "C": {"least_and_most_Bader_charge": [-2.91, -2.74]}}}, "step": {"wall's_area_in_the_cell_Å2": 15.8, "images'_energies_meV": [0, 275, 757, 907, 666, 760, 907, 405, 0], "share_of_the_step's_dipole_by_formal_charges": [0.0, 0.09, 0.21, 0.3, 0.44, 0.59, 0.7, 0.88, 1.0], "furthest_move": "Si, by 0.72 Å", "order": "The cell's 2 moving rows go one after another.", "field_that_would_tilt_every_image_below_the_start_to_first_order_MV_per_cm": 37.0}}, "in_r²SCAN": {"lattice_Å": {"a": 3.137, "c": 5.032}, "tensile_stress_GPa": {"a": 11.6, "c": 0.0}, "change_of_polarisation_as_the_wall_passes_by_Berry_phases_µC_per_cm2": 366.5}, "in_PBEsol": {"lattice_Å": {"a": 3.137, "c": 5.027}, "tensile_stress_GPa": {"a": 11.1, "c": 0.0}, "change_of_polarisation_as_the_wall_passes_by_Berry_phases_µC_per_cm2": 365.3}, "band_edges": {"about": "On the k-mesh, with the potentials lined up in the middles of the domains.", "r²SCAN+rVV10": {"gap_of_a_single_domain_eV": 2.804, "gap_of_the_cell_with_walls_eV": 2.723, "shifts_of_its_valence_and_conduction_edges_eV": [0.11, 0.03]}, "HSE06": {"gap_of_a_single_domain_eV": 3.364, "gap_of_the_cell_with_walls_eV": 3.283, "shifts_of_its_valence_and_conduction_edges_eV": [0.11, 0.03]}}, "structure_in_r²SCAN+rVV10": {"about": "The atoms within 5.5 Å of the plane where the domains were joined, in Å.", "cell": [[5.027, 0.0, 0.0], [0.0, 3.134, 0.0], [0.0, 1.567, 24.498]], "atoms": ["Si -0.457 1.567 -4.533", "C 2.670 1.567 -4.536", "Si 2.054 0.000 -3.636", "C 0.155 0.000 -3.629", "Si -0.461 0.000 -1.813", "C 2.679 0.000 -1.824", "Si 2.059 1.567 -0.951", "C 0.153 1.567 -0.948", "Si 0.272 1.567 0.962", "C 2.178 1.567 0.959", "Si 2.792 3.134 1.824", "C -0.348 3.134 1.835", "Si 0.277 3.134 3.647", "C 2.175 3.134 3.640", "Si 2.787 1.567 4.545", "C -0.339 1.567 4.547"]}, "run_times": ["r²SCAN+rVV10 relaxation of the unit cell in our DFT code, with starts or steps proposed by the learned potential PET-MAD, and its Berry phases, 2 runs (4 atoms): 21 to 38 s each on 8 vCPUs (AMD EPYC).", "r²SCAN+rVV10 relaxations and elastic bands of a clean wall in our DFT code, with starts or steps proposed by the learned potential PET-MAD (36 atoms): 151 s on 16 vCPUs (AMD EPYC).", "r²SCAN+rVV10 single points in our DFT code, with a search for lower electronic states (36 atoms): 32 s on 16 vCPUs (AMD EPYC).", "LDA relaxation of the unit cell in our DFT code, with starts or steps proposed by the learned potential PET-MAD, and its Berry phases, 2 runs (4 atoms): 16 to 21 s each on 8 vCPUs (AMD EPYC).", "LDA single points in our DFT code, with a search for lower electronic states (36 atoms): 11 s on 16 vCPUs (AMD EPYC).", "HSE06 relaxation of the unit cell in our DFT code, with starts or steps proposed by the learned potential PET-MAD, 2 runs (4 atoms): 16 to 23 s each on 8 vCPUs (AMD EPYC).", "HSE06 single points in our DFT code, with a search for lower electronic states (36 atoms): 13 s on one H200.", "r²SCAN relaxation of the unit cell in our DFT code, with starts or steps proposed by the learned potential PET-MAD, and its Berry phases, 2 runs (4 atoms): 21 to 34 s each on 8 vCPUs (AMD EPYC).", "r²SCAN relaxations and elastic bands of a clean wall in our DFT code, with starts or steps proposed by the learned potential PET-MAD (36 atoms): 149 s on 16 vCPUs (AMD EPYC).", "r²SCAN single points in our DFT code, with a search for lower electronic states (36 atoms): 13 s on 16 vCPUs (AMD EPYC).", "PBEsol relaxation of the unit cell in our DFT code, with starts or steps proposed by the learned potential PET-MAD, and its Berry phases, 2 runs (4 atoms): 19 to 41 s each on 8 vCPUs (AMD EPYC).", "PBEsol relaxations and elastic bands of a clean wall in our DFT code, with starts or steps proposed by the learned potential PET-MAD (36 atoms): 156 s on 16 vCPUs (AMD EPYC).", "PBEsol single points in our DFT code, with a search for lower electronic states (36 atoms): 8 s on 16 vCPUs (AMD EPYC)."]}